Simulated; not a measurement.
{"material": "amorphous Al₇₇Y₂₃ oxide", "family": "amorphous high-κ oxides", "design": {"base": "Al", "second": "Y", "second_percent": 23, "third": null, "third_percent": 0, "fourth": null, "fourth_percent": 0, "nitrogen": 0}, "nominal_atomic_percent": {"Al": 30.8, "O": 60.0, "Y": 9.2}, "method": "One cell of this glass, which learned potentials quenched from the melt and DFT then relaxed. One cell's values scatter about the glass's. Springs kept the hot anions from pairing. So fast a quench leaves more disorder than a real glass has, and the composition may really crystallise or unmix. VASP then calculated the cells in r²SCAN+rVV10 at one k-point, without spin. A cell counts as relaxed if no force is over 0.15 eV/Å. A learned potential proposes how the ions follow a strain or a field, and directions in which it slides are pinned. That can leave one cell's modulus a fifth too high. The moduli are Voigt's averages, an upper bound. Neighbours are counted within 1.32 times the cation's usual distance to its three nearest anions, and their means are over the cations. The mean bond length averages each kind of bond's median. The formation energy is from the elements' crystals and molecules, whose runs had their own cutoff and k-meshes, with no correction. The electrons' responses are plain r²SCAN's. The spectrum is of independent electrons on a finer mesh, with the empty bands raised by HSE06's shift. Tauc's line is fitted where α is 30,000 to 200,000 per cm, and no gap is given where it ends well below the cells' lowest transitions. The index is at 633 nm, from ε∞ in a finite field, with that spectrum's dispersion.", "check_against_measurements": {"summary": "Against measurements on dense films and bulk glasses of oxides and oxynitrides, this method's mean error, and its root-mean-square error in a change, were: density 1% low and 5% (45 cases); Young's modulus 18% low and 21% (29 cases); index 1% high and 3% (34 cases); dielectric constant κ 3% low and 37% (76 cases); Tauc gap 13% low and 23% (31 cases, and 1 with no value). Over amorphous materials of all sorts, they were 1% high and 2% for 50 bond lengths, and 1% high and 13% for 53 coordination numbers. No formation energy or thermal conductivity was compared.", "properties": {"density": {"bar": "met", "least_change_taken_as_resolved": "12%"}, "Young's modulus": {"bar": "missed, with an error in a change of 21% (23% among films), against a bar of 11% and 64% for predicting no change", "least_change_taken_as_resolved": "26%"}, "refractive index": {"bar": "missed, with an error in a change of 4.1% among films, against a bar of 3.5% and 19% for predicting no change", "least_change_taken_as_resolved": "7%"}, "dielectric constant κ": {"bar": "missed, with an error in a change of 37% (45% among films), against a bar of 15% and 90% for predicting no change", "least_change_taken_as_resolved": "57%"}, "Tauc gap": {"bar": "missed, with an error in a change of 23%, against a bar of 9% and 39% for predicting no change", "least_change_taken_as_resolved": "26%"}, "mean bond length": {"bar": "missed, with an error in a change of 2.7% among films, against a bar of 2% and 22% for predicting no change", "least_change_taken_as_resolved": "4%"}, "mean coordination number": {"bar": "missed, with an error in a change of 13% (15% among films), against a bar of 10% and 69% for predicting no change", "least_change_taken_as_resolved": "17%"}}}, "atoms_in_the_cell": {"Al": 31, "O": 60, "Y": 9}, "density_g_per_cm3": 3.629, "youngs_modulus_gpa": 117.384, "mean_coordination": 4.925, "mean_bond_length_angstrom": 1.936, "formation_energy_ev_per_atom": -3.371, "static_dielectric_constant": 10.442, "refractive_index": 1.738, "tauc_gap_ev": 5.768, "bulk_modulus_gpa": 105.185, "shear_modulus_gpa": 44.666, "electronic_dielectric_constant": 2.967, "hse06_gap_between_levels_at_gamma_ev": 5.468, "failures": [], "structure_from_the_learned_potential": {"cubic_cell_side_angstrom": 10.59, "positions_angstrom": {"Al": [[7.677, 5.769, 5.066], [5.047, 1.879, 5.101], [9.085, 0.469, 4.423], [2.078, 4.916, 8.502], [9.012, 2.331, 9.266], [6.181, 6.999, 7.378], [0.123, 7.062, 8.202], [0.86, 0.361, 2.089], [5.068, 2.85, 0.461], [10.005, 6.938, 2.46], [2.823, 4.306, 0.52], [10.066, 0.594, 7.038], [6.01, 1.606, 8.445], [1.872, 7.285, 0.033], [9.529, 4.024, 3.686], [0.32, 9.849, 9.688], [2.807, 0.21, 6.784], [3.559, 3.243, 6.928], [4.071, 0.906, 1.812], [7.637, 7.156, 9.816], [7.066, 7.577, 3.214], [2.012, 6.379, 2.944], [9.278, 5.019, 9.382], [5.257, 4.805, 9.207], [9.636, 2.522, 1.232], [7.597, 9.919, 8.575], [6.861, 1.928, 3.024], [8.643, 8.261, 6.296], [1.642, 1.916, 8.93], [3.059, 7.905, 6.94], [4.578, 7.945, 1.48]], "O": [[7.627, 8.913, 10.096], [8.195, 5.75, 0.101], [8.146, 7.418, 4.847], [6.139, 6.397, 9.045], [2.547, 0.297, 2.59], [4.005, 4.613, 8.024], [9.176, 9.831, 5.739], [5.5, 2.321, 6.908], [9.288, 1.664, 5.723], [6.642, 2.606, 4.622], [0.253, 5.294, 8.521], [4.631, 7.255, 6.693], [3.533, 7.349, 2.799], [6.598, 5.753, 3.677], [10.581, 9.968, 0.849], [1.924, 6.681, 7.451], [10.485, 10.441, 3.506], [2.715, 8.477, 5.283], [0.815, 8.148, 9.463], [1.76, 0.305, 9.697], [5.888, 3.095, 9.423], [3.815, 3.148, 5.145], [1.887, 3.927, 6.978], [7.806, 0.408, 3.197], [3.56, 2.752, 1.565], [5.092, 1.172, 3.306], [5.839, 10.458, 8.672], [4.685, 4.653, 0.306], [2.386, 5.743, 10.067], [7.808, 1.282, 8.212], [10.522, 1.816, 8.358], [4.659, 1.165, 0.13], [2.999, 1.683, 7.754], [0.587, 2.062, 1.877], [5.729, 8.251, 4.118], [9.562, 9.969, 8.422], [9.714, 3.611, 10.476], [1.081, 0.056, 6.416], [2.152, 4.87, 2.029], [4.716, 9.705, 1.666], [6.187, 7.203, 1.569], [2.156, 3.37, 9.723], [4.044, 0.436, 5.565], [2.601, 5.525, 4.479], [0.508, 6.962, 3.897], [3.464, 8.05, 0.099], [8.914, 4.589, 5.266], [6.621, 5.588, 6.409], [7.275, 8.46, 7.392], [0.919, 7.147, 1.507], [0.514, 3.744, 4.252], [8.642, 2.87, 2.706], [8.627, 8.051, 2.376], [9.184, 5.404, 2.647], [3.17, 9.403, 7.793], [8.744, 1.332, 0.217], [8.424, 3.822, 8.382], [10.253, 7.54, 6.537], [8.964, 6.815, 8.686], [6.373, 2.88, 1.622]], "Y": [[7.089, 4.953, 1.686], [0.781, 5.322, 5.78], [0.629, 8.921, 4.981], [8.429, 9.965, 1.284], [7.734, 3.055, 6.49], [2.359, 3.197, 3.405], [4.588, 6.332, 4.687], [3.931, 9.98, 9.746], [4.114, 9.607, 3.914]]}}, "structure_relaxed_by_dft": {"cubic_cell_side_angstrom": 10.591, "positions_angstrom": {"Al": [[7.685, 5.762, 5.066], [5.037, 1.879, 5.106], [9.08, 0.464, 4.426], [2.088, 4.924, 8.509], [9.001, 2.335, 9.266], [6.182, 7.0, 7.369], [0.133, 7.057, 8.194], [0.851, 0.348, 2.08], [5.078, 2.861, 0.468], [10.017, 6.945, 2.454], [2.82, 4.306, 0.522], [10.066, 0.595, 7.034], [5.996, 1.608, 8.459], [1.878, 7.293, 0.027], [9.54, 4.023, 3.691], [0.302, 9.845, 9.691], [2.801, 0.205, 6.786], [3.564, 3.233, 6.941], [4.078, 0.899, 1.813], [7.656, 7.165, 9.788], [7.076, 7.573, 3.217], [2.023, 6.382, 2.943], [9.288, 5.023, 9.382], [5.261, 4.81, 9.211], [9.623, 2.516, 1.233], [7.589, 9.926, 8.565], [6.86, 1.947, 3.036], [8.656, 8.254, 6.308], [1.625, 1.921, 8.933], [3.055, 7.903, 6.937], [4.588, 7.945, 1.476]], "O": [[7.632, 8.914, 10.081], [8.243, 5.791, 0.099], [8.157, 7.409, 4.858], [6.15, 6.396, 9.039], [2.545, 0.274, 2.569], [4.004, 4.607, 8.036], [9.172, 9.827, 5.737], [5.469, 2.323, 6.922], [9.275, 1.659, 5.73], [6.631, 2.61, 4.639], [0.264, 5.301, 8.555], [4.627, 7.248, 6.696], [3.542, 7.348, 2.796], [6.614, 5.743, 3.669], [10.553, 9.959, 0.849], [1.934, 6.67, 7.464], [10.483, 10.453, 3.509], [2.71, 8.478, 5.284], [0.802, 8.144, 9.465], [1.738, 0.308, 9.701], [5.901, 3.105, 9.431], [3.802, 3.147, 5.151], [1.889, 3.922, 6.995], [7.798, 0.422, 3.202], [3.563, 2.744, 1.558], [5.09, 1.181, 3.309], [5.83, 10.457, 8.665], [4.678, 4.655, 0.304], [2.4, 5.749, 10.076], [7.795, 1.285, 8.216], [10.512, 1.822, 8.355], [4.693, 1.165, 0.135], [2.989, 1.673, 7.768], [0.576, 2.051, 1.868], [5.74, 8.247, 4.122], [9.557, 9.979, 8.417], [9.689, 3.611, 10.486], [1.077, 0.061, 6.41], [2.149, 4.865, 2.032], [4.736, 9.706, 1.669], [6.197, 7.203, 1.571], [2.149, 3.367, 9.733], [4.037, 0.434, 5.566], [2.617, 5.524, 4.475], [0.521, 6.958, 3.891], [3.467, 8.064, 0.098], [8.916, 4.578, 5.268], [6.609, 5.586, 6.397], [7.265, 8.468, 7.38], [0.932, 7.152, 1.504], [0.524, 3.74, 4.258], [8.639, 2.88, 2.71], [8.635, 8.058, 2.384], [9.207, 5.405, 2.652], [3.155, 9.398, 7.797], [8.724, 1.33, 0.216], [8.427, 3.832, 8.38], [10.281, 7.553, 6.531], [8.956, 6.816, 8.63], [6.374, 2.9, 1.637]], "Y": [[7.134, 4.958, 1.677], [0.8, 5.318, 5.777], [0.626, 8.923, 4.968], [8.388, 9.969, 1.283], [7.726, 3.061, 6.496], [2.36, 3.185, 3.405], [4.604, 6.314, 4.691], [3.922, 9.992, 9.745], [4.124, 9.601, 3.918]]}}, "run_times": ["melt and quench on the learned potential PET-MAD-S 1.6, 6 runs (100 atoms): 2,880 to 4,367 s each on 4 vCPUs (AMD EPYC, Intel Xeon).", "r²SCAN+rVV10 relaxation in VASP, 6 runs (100 atoms): 228 to 473 s each on 16 vCPUs (AMD EPYC, Intel Xeon).", "r²SCAN response to a field in VASP, 4 runs (100 atoms): 593 to 1,290 s each on 16 vCPUs (AMD EPYC, Intel Xeon).", "r²SCAN+rVV10 force constants in VASP, 4 runs (100 atoms): 442 to 588 s each on 16 vCPUs (AMD EPYC, Intel Xeon).", "r²SCAN+rVV10 elastic constants in VASP, 6 runs (100 atoms): 570 to 870 s each on 16 vCPUs (AMD EPYC, Intel Xeon).", "HSE06 levels in VASP, 4 runs (100 atoms): 105 to 214 s each on 16 vCPUs (AMD EPYC, Intel Xeon).", "r²SCAN optical spectrum in VASP, 4 runs (100 atoms): 358 to 546 s each on 16 vCPUs (AMD EPYC, Intel Xeon)."]}